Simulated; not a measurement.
{"formula": "ScTi4Te8", "space_group": "R-3m", "property": "altermagnetism and spin splitting", "method": {"name": "r²SCAN+rVV10", "program": "dft", "known_error": "Its classing of a given order agreed with a second analysis for all 137 antiferromagnets in our tests, so it is as sure as the calculated order and structure."}, "notes": ["In the calculated order, spins are parallel out to 6.74 Å, and opposed in all of the Ti1–Ti2 pairs at 7.13 Å and in all of the Ti2–Ti2 pairs at 7.13 Å. An element's sites are numbered as they come in the structure. The real crystal's pattern can be another.", "The values leave out spin–orbit coupling.", "The remaining notes are on the crystal's structure and ground state.", "r²SCAN+rVV10 can give a metal moments that are too large, or that the real one lacks, and can choose the wrong order."], "structure": {"cell": {"a": 7.782, "c": 20.295}, "sites": [["Sc", "3a", 0, 0, 0], ["Ti", "3b", 0, 0, 0.5], ["Ti", "9d", 0.5, 0, 0.5], ["Te", "6c", 0, 0, 0.2478], ["Te", "18h", 0.1637, 0.8363, 0.5825]], "relaxed_in": "r²SCAN+rVV10", "starting_structure": "a calculated one from the Alexandria database"}, "values": {"is_altermagnet": false, "largest_spin_moment_within_a_sphere_μB": 0.95}, "ground_state": {"method": "r²SCAN+rVV10", "program": "dft", "energy_above_hull_meV_per_atom": 49, "magnetic_order": "antiferromagnetic"}, "notes_on_the_results": {"notes": ["It isn't an altermagnet, since a translation takes one spin's atoms to the other's, which makes the two spins' bands the same at every k-point. None of the orders that were searched is one."]}}